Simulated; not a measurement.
{"material": "amorphous SiO₂/largely crystalline HfO₂ with an oxide layer of 75% Nd and 25% Sr", "family": "dipole layers between amorphous silica and largely crystalline hafnia", "design": {"dopant": "Nd", "codopant": "Sr", "share": 25}, "added_cations_1e14_per_cm2": {"Nd": 5.44, "Sr": 1.81}, "method": "Learned potentials made this structure. NEP89 quenched the two films, and PET-MAD relaxed them, and then, with every mass set to 25 u, melted the middle of the stack at 5000 K, held it at 3200 K for 4.5 ps, cooled it to 1400 K in 9 ps and then to 100 K, and relaxed it. r²SCAN in our DFT code at 500 eV (PAW, Γ point, dipole correction) then relaxed it for up to 12 steps, towards 0.12 eV/Å. Atoms tagged 0 stayed where the potentials put them, and those tagged 2 moved as one body. The undoped stacks' and crystalline oxides' values were calculated beforehand in our DFT code, with the same PAW files. A threshold shift is the vacuum step of a blank, which is the same stack with a layer of HfO₂, less this stack's. The learned potential is poor for open 4f shells, so it melted La in place of Nd, and only the DFT relaxation tells the two apart. There Nd is trivalent, with its 4f electrons held in the core, so their levels are left out of the gap.", "check_against_measurements": "This method missed its check: for six elements, differences between mean shifts were 0.32 V off, where 0.25 was allowed and predicting no change gives 0.44. That supports a large change's direction, and not its size. The other quantities are unchecked. No measured shift was compared for Nd. Measured with Sr alone, in other stacks: the most negative of five caps of unknown dose (Kirsch et al., Applied Physics Letters, 2008), whose shifts were 0.25 to 0.6 V in size (Sivasubramani et al., VLSI Symposium 2007).", "limits": "There is no silicon channel, gate metal or fixed charge, and the layer was put at the interface by hand. The potentials have no explicit long-range electrostatics. PET-MAD's energies favour large dipoles more than r²SCAN's do, so it probably exaggerates differences between layers. The slab's free faces can set its gap. The melt's height is fixed by an assumed volume for each oxide, which the added thickness mostly repeats.", "note": "This is one small glass. Its step scatters from glass to glass by 0.6 to 1.2 V, depending on the layer, so only the mean of many is a prediction. A state's shares are as our DFT code divides it among the atoms, and another division would give other shares.", "caution": "Some of these results are doubtful; see the notes after them.", "zero_of_the_shifts": "The blank only adds HfO₂ to HfO₂, which should shift nothing, yet its vacuum step lies 0.26 ± 0.05 V from that of the stack with no layer, for an unknown cause. So the zero of these shifts is unsure by about that much, and those from the blank were mostly more negative than the measured ones.", "threshold_shift_of_all_cells_V": {"mean": -0.916, "standard_error": 0.079, "cells": 127, "mean_from_the_stack_with_no_layer": -0.652}, "r2SCAN": {"vacuum_step_hafnia_less_silica_eV": -1.089, "slab_gap_eV": 4.213, "highest_filled_state_shares": {"O": 0.95, "Si": 0.03, "Hf": 0.0, "Nd": 0.02, "Sr": 0.0}, "lowest_empty_state_shares": {"O": 0.4, "Si": 0.0, "Hf": 0.6, "Nd": 0.01, "Sr": 0.0}, "threshold_shift_V": -0.807, "largest_force_left_eV_per_angstrom": 1.154, "dopants": {"Nd": {"effective_coordination_number": 5.83, "oxygen_bond_angstrom": 2.384, "share_of_its_oxygens_on_Si": 0.57, "share_of_its_oxygens_on_Hf": 0.64}, "Sr": {"effective_coordination_number": 4.74, "oxygen_bond_angstrom": 2.536, "share_of_its_oxygens_on_Si": 0.73, "share_of_its_oxygens_on_Hf": 0.45}}, "Si_O_Si_bridges": 38, "oxygens_on_one_Si": 20, "O_O_bonds": 0}, "structure_from_the_learned_potentials": {"cell_angstrom": [10.5, 10.5, 29.0], "elements": "O O O O Si Si O Si Si Si Si O O Si O O O O Si O O O Si O O O Si Si O Si Si Si Si O O O O Si O O O Si O Si O O O O Si O O O O O O Si Si O Si O O O O O Si O O O O Si O O Hf O O O O O O O O O O O O O O Hf O Hf O Hf O O Hf O O O O O Hf Hf O Hf O O O O O Hf O Hf Hf Hf O Hf O Hf O Hf O O O O O O Hf Hf Hf O Hf O O O Hf Hf Hf O O O O Hf Hf O O O Nd O Nd Sr Nd O O O O Nd Nd O O Nd Sr O O", "tags": "1110011010111111010010010010010001010111011110111000001101001110101001011121111211222112221122121211212122222221122212121212111222121121211211121111111111111111111", "positions_angstrom": [[1.24, 2.861, 9.552], [9.493, 0.114, 14.436], [1.893, 3.958, 13.368], [1.158, 9.436, 7.091], [10.282, 9.322, 7.897], [1.074, 6.894, 14.713], [8.346, 8.596, 13.311], [3.871, 9.848, 6.405], [0.902, 2.646, 13.558], [7.702, 5.45, 6.356], [3.605, 0.272, 9.342], [3.91, 9.215, 13.107], [1.608, 5.101, 10.953], [9.809, 9.279, 13.61], [8.057, 2.782, 16.418], [10.052, 5.009, 12.597], [6.388, 6.367, 6.157], [10.012, 0.903, 10.248], [8.786, 3.986, 8.749], [4.925, 8.612, 6.235], [10.176, 4.818, 9.05], [4.45, 1.598, 8.726], [5.206, 7.167, 6.918], [8.132, 9.545, 10.894], [5.641, 7.363, 8.483], [8.546, 9.056, 5.317], [4.601, 10.433, 12.289], [4.771, 2.083, 7.213], [7.656, 3.997, 5.622], [1.16, 4.47, 9.532], [1.164, 9.407, 5.479], [3.706, 4.853, 7.813], [9.131, 0.048, 5.72], [4.837, 4.818, 8.975], [3.899, 6.18, 6.877], [8.16, 3.529, 10.141], [9.299, 10.493, 7.349], [1.115, 5.131, 12.483], [6.261, 10.267, 12.619], [4.213, 6.711, 10.673], [9.624, 7.906, 7.436], [9.715, 9.883, 10.706], [5.601, 7.387, 15.065], [7.228, 9.029, 12.172], [4.514, 10.288, 10.616], [0.422, 7.996, 5.071], [2.171, 0.622, 10.06], [6.754, 5.786, 10.257], [5.376, 6.265, 9.665], [3.931, 3.467, 6.981], [6.352, 2.299, 7.081], [4.395, 0.877, 6.17], [0.125, 0.099, 5.013], [2.744, 9.601, 5.22], [10.238, 2.999, 14.664], [0.938, 1.625, 10.519], [9.46, 7.758, 5.801], [1.951, 9.727, 16.528], [7.792, 2.586, 6.427], [8.871, 6.288, 5.58], [6.408, 7.688, 12.047], [4.184, 1.437, 12.694], [1.645, 6.509, 13.18], [8.246, 1.367, 5.438], [6.295, 3.835, 13.849], [8.867, 2.793, 7.638], [1.8, 1.442, 14.171], [2.251, 5.004, 8.512], [7.91, 5.144, 7.962], [6.725, 7.558, 16.194], [3.472, 9.816, 7.993], [10.4, 9.078, 9.487], [3.732, 2.131, 14.698], [1.31, 0.984, 18.316], [1.613, 9.552, 23.984], [3.435, 6.084, 20.317], [6.848, 2.4, 13.374], [7.627, 4.692, 14.329], [0.555, 6.197, 19.559], [6.855, 6.053, 23.987], [5.937, 9.424, 19.762], [5.948, 6.184, 19.964], [1.927, 7.801, 22.167], [9.67, 9.556, 23.934], [9.667, 6.061, 23.941], [7.268, 9.122, 16.24], [4.858, 0.693, 15.344], [5.708, 0.804, 23.555], [4.458, 4.311, 21.974], [8.3, 6.057, 22.465], [8.587, 9.532, 20.292], [4.622, 7.75, 19.828], [4.457, 0.804, 21.969], [7.183, 4.306, 22.171], [7.446, 6.076, 18.531], [7.182, 0.805, 22.171], [0.934, 3.434, 18.966], [4.413, 6.064, 23.932], [6.468, 0.888, 18.205], [3.412, 9.562, 20.351], [5.711, 4.305, 23.559], [5.006, 0.788, 19.892], [7.181, 7.806, 22.173], [4.851, 4.398, 19.866], [1.93, 0.804, 22.167], [9.71, 0.805, 21.981], [9.669, 2.555, 23.936], [6.856, 9.556, 23.987], [1.928, 4.308, 22.161], [3.045, 9.553, 22.451], [4.414, 9.556, 23.924], [7.431, 2.648, 18.426], [2.395, 9.728, 18.51], [0.465, 0.803, 23.562], [9.709, 4.308, 21.982], [5.707, 7.805, 23.559], [3.813, 0.747, 18.314], [0.466, 4.304, 23.562], [9.019, 4.653, 18.0], [0.463, 7.802, 23.565], [0.755, 9.138, 19.48], [1.612, 6.05, 23.985], [8.695, 2.757, 20.064], [1.612, 2.557, 23.978], [3.71, 4.267, 18.267], [5.957, 2.585, 20.019], [8.994, 4.535, 15.767], [3.048, 6.055, 22.454], [8.298, 9.555, 22.463], [4.415, 2.556, 23.923], [10.028, 4.492, 19.802], [6.856, 2.555, 23.983], [6.395, 4.342, 18.299], [6.132, 7.573, 17.781], [8.3, 2.555, 22.461], [9.899, 7.787, 19.928], [3.047, 2.557, 22.449], [8.691, 7.806, 18.363], [2.595, 2.504, 16.346], [9.71, 7.802, 21.981], [8.562, 6.018, 20.321], [2.667, 2.553, 18.36], [7.512, 9.554, 18.379], [4.457, 7.804, 21.971], [5.806, 4.717, 12.564], [0.23, 8.271, 14.459], [4.351, 6.778, 12.841], [5.028, 3.663, 14.842], [8.004, 5.738, 11.984], [5.981, 2.93, 10.748], [7.253, 0.886, 15.094], [8.951, 0.438, 17.847], [10.446, 9.542, 12.121], [3.402, 2.497, 20.316], [0.679, 2.161, 12.022], [10.157, 0.837, 19.775], [3.891, 9.023, 15.6], [2.449, 7.108, 15.503], [0.135, 5.792, 15.471], [0.455, 0.966, 16.131], [2.161, 5.993, 17.763], [3.484, 8.039, 18.154], [7.761, 6.289, 16.361]]}, "structure_after_r2SCAN": {"cell_angstrom": [10.5, 10.5, 29.0], "elements": "O O O O Si Si O Si Si Si Si O O Si O O O O Si O O O Si O O O Si Si O Si Si Si Si O O O O Si O O O Si O Si O O O O Si O O O O O O Si Si O Si O O O O O Si O O O O Si O O Hf O O O O O O O O O O O O O O Hf O Hf O Hf O O Hf O O O O O Hf Hf O Hf O O O O O Hf O Hf Hf Hf O Hf O Hf O Hf O O O O O O Hf Hf Hf O Hf O O O Hf Hf Hf O O O O Hf Hf O O O Nd O Nd Sr Nd O O O O Nd Nd O O Nd Sr O O", "tags": "1110011010111111010010010010010001010111011110111000001101001110101001011121111211222112221122121211212122222221122212121212111222121121211211121111111111111111111", "positions_angstrom": [[1.296, 2.938, 9.721], [10.4, 0.378, 14.49], [2.415, 4.113, 12.895], [1.158, 9.436, 7.091], [10.282, 9.322, 7.897], [1.863, 7.13, 14.591], [8.811, 9.088, 13.57], [3.871, 9.848, 6.405], [1.678, 2.744, 13.459], [7.702, 5.45, 6.356], [3.702, 0.23, 9.338], [4.52, 9.22, 13.084], [1.196, 5.356, 10.896], [10.421, 9.484, 13.685], [8.987, 3.129, 16.191], [10.447, 5.302, 13.192], [6.388, 6.367, 6.157], [10.211, 0.851, 10.364], [8.786, 3.986, 8.749], [4.925, 8.612, 6.235], [10.183, 4.799, 8.901], [4.45, 1.598, 8.726], [5.206, 7.167, 6.918], [8.665, 9.12, 10.918], [5.641, 7.363, 8.483], [8.546, 9.056, 5.317], [5.098, 10.377, 12.099], [4.771, 2.083, 7.213], [7.656, 3.997, 5.622], [1.125, 4.524, 9.514], [1.164, 9.407, 5.479], [3.706, 4.853, 7.813], [9.131, 0.048, 5.72], [4.844, 4.861, 8.991], [3.899, 6.18, 6.877], [8.276, 3.562, 10.201], [9.299, 10.493, 7.349], [1.409, 5.346, 12.491], [6.74, 10.209, 12.238], [4.469, 6.671, 10.877], [9.624, 7.906, 7.436], [10.131, 9.772, 10.742], [6.452, 7.54, 15.145], [7.767, 8.95, 12.284], [4.69, 10.161, 10.49], [0.422, 7.996, 5.071], [2.337, 0.662, 10.116], [6.918, 5.863, 10.187], [5.486, 6.286, 9.702], [3.931, 3.467, 6.981], [6.352, 2.299, 7.081], [4.395, 0.877, 6.17], [0.125, 0.099, 5.013], [2.744, 9.601, 5.22], [11.188, 3.145, 14.684], [1.115, 1.627, 10.621], [9.46, 7.758, 5.801], [2.92, 9.82, 16.461], [7.792, 2.586, 6.427], [8.871, 6.288, 5.58], [7.123, 7.499, 12.346], [4.834, 1.441, 12.45], [2.17, 6.678, 13.005], [8.246, 1.367, 5.438], [6.792, 4.06, 13.922], [8.867, 2.793, 7.638], [2.758, 1.677, 13.994], [2.251, 5.004, 8.512], [7.91, 5.144, 7.962], [7.676, 7.728, 16.158], [3.472, 9.816, 7.993], [10.727, 9.083, 9.426], [4.732, 2.212, 14.521], [2.53, 1.196, 18.176], [3.0, 9.83, 23.785], [4.739, 6.359, 20.087], [7.059, 2.475, 13.768], [8.172, 4.867, 14.173], [1.775, 6.459, 19.134], [8.243, 6.331, 23.788], [7.236, 9.714, 19.54], [7.264, 6.394, 19.899], [3.315, 8.079, 21.968], [11.058, 9.834, 23.735], [11.055, 6.339, 23.742], [8.203, 9.306, 16.238], [5.776, 0.775, 15.293], [7.096, 1.082, 23.356], [5.845, 4.589, 21.775], [9.687, 6.335, 22.266], [9.892, 9.822, 20.083], [5.94, 7.974, 19.568], [5.845, 1.082, 21.77], [8.571, 4.584, 21.972], [8.691, 6.294, 18.408], [8.57, 1.083, 21.972], [2.173, 3.57, 18.947], [5.801, 6.342, 23.733], [7.728, 1.192, 17.916], [4.755, 9.804, 20.147], [7.099, 4.583, 23.36], [6.281, 1.063, 19.666], [8.569, 8.083, 21.974], [6.074, 4.646, 19.651], [3.318, 1.082, 21.968], [11.097, 1.083, 21.782], [11.057, 2.833, 23.737], [8.244, 9.833, 23.788], [3.316, 4.586, 21.962], [4.433, 9.831, 22.252], [5.802, 9.834, 23.725], [8.684, 3.009, 18.258], [3.607, 9.967, 18.4], [1.853, 1.081, 23.363], [11.096, 4.586, 21.783], [7.095, 8.082, 23.36], [5.03, 0.997, 18.134], [1.853, 4.582, 23.363], [10.125, 4.764, 17.917], [1.85, 8.08, 23.366], [2.025, 9.45, 19.474], [2.999, 6.328, 23.786], [9.97, 3.005, 19.94], [3.0, 2.835, 23.779], [4.884, 4.49, 18.055], [7.261, 2.842, 19.811], [9.903, 4.79, 15.303], [4.436, 6.333, 22.254], [9.685, 9.833, 22.264], [5.802, 2.834, 23.724], [11.292, 4.742, 19.607], [8.244, 2.833, 23.784], [7.541, 4.63, 18.12], [7.212, 7.632, 17.761], [9.687, 2.833, 22.262], [11.179, 8.04, 19.707], [4.434, 2.834, 22.25], [9.888, 8.069, 18.172], [3.613, 2.592, 16.183], [11.098, 8.08, 21.782], [9.891, 6.312, 20.151], [3.874, 2.767, 18.178], [8.802, 9.845, 18.237], [5.845, 8.082, 21.772], [6.314, 4.707, 12.485], [0.873, 8.427, 14.469], [4.93, 6.803, 13.02], [5.421, 4.151, 14.793], [8.379, 5.556, 11.759], [5.936, 3.074, 10.675], [8.185, 1.098, 15.313], [10.196, 0.747, 17.626], [10.949, 9.51, 12.117], [4.737, 2.77, 20.11], [0.936, 2.087, 12.146], [11.374, 1.135, 19.581], [4.832, 9.21, 15.462], [3.405, 7.322, 15.06], [1.155, 5.991, 15.497], [1.567, 1.111, 16.053], [3.42, 6.226, 17.387], [4.696, 8.308, 17.906], [8.809, 6.525, 16.169]]}, "notes_on_the_results": {"known_limit": "Where our DFT code holds a lanthanide's 4f shell in the core, it uses pslibrary's PAW files with an added f projector. That projector was set by agreement with VASP, so a repeat in VASP isn't wholly independent. "}, "run_times": ["melt and quench of 2 cells with the learned potential PET-MAD, 64 runs (163 atoms): 2,033 to 6,012 s each on 4 vCPUs (AMD EPYC, Intel Xeon).", "r²SCAN relaxation in our DFT code, 127 runs (163 atoms): 137 to 803 s each on 16 vCPUs (AMD EPYC, Intel Xeon).", "HSE06 single point in our DFT code, 4 runs (163 atoms): 498 to 912 s each on 16 vCPUs (AMD EPYC, Intel Xeon)."]}